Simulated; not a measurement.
{"formula": "Na6LiCd", "space_group": "C2/m", "property": "core-level shift in X-ray photoemission", "of": {"line": "Cd 3d", "reference": "cadmium, in space group 194"}, "method": {"name": "r²SCAN without spin–orbit coupling, with a core electron lifted to the Fermi level on one atom in a supercell of 48 atoms, and the valence electrons relaxed (ΔSCF). Our own script subtracts the reference crystal's result", "program": "VASP 6.6.1", "known_error": "In our tests on 43 lines of metals it missed the measured shifts by 0.3 eV on average, and Pd's and Pt's in intermetallics were about 0.6 too high."}, "notes": ["A positive shift is a higher binding energy than the reference's. The initial-state part is from the level's depth in the ground state, and the screening part is positive where the hole is screened less well than in the reference. Satellites, vibrations and surfaces are left out.", "The level's depth is from the crystal's own cell, and the screening part from two runs of the supercell with the same settings, with the hole and without. There the hole's atom is a species of its own, and the others may have softer PAW files.", "The reference was calculated at its measured structure."], "values": {"binding_energy_from_the_fermi_level_eV": 404.72, "binding_energy_shift_eV": -0.48, "initial_state_part_eV": -0.4, "screening_part_eV": -0.09, "counted_from": "the Fermi level", "reference_counted_from": "the Fermi level"}, "structure": {"cell": {"a": 20.496, "b": 5.06, "c": 5.056, "beta": 104.1}, "sites": [["Na", "4i", 0.1071, 0, 0.6065], ["Na", "4i", 0.2504, 0, 0.2503], ["Na", "4i", 0.3928, 0, 0.8936], ["Li", "2a", 0, 0, 0], ["Cd", "2d", 0, 0.5, 0.5]], "relaxed_in": "r²SCAN", "starting_structure": "a calculated one from the Alexandria database"}, "ground_state": {"method": "r²SCAN", "program": "our DFT code", "energy_above_hull_meV_per_atom": 61, "magnetic_order": "none"}, "notes_on_the_results": {"notes": ["The remaining notes are on the crystal's structure and ground state.", "The crystal's structure is within 0.1 Å of space group I4/mmm."]}, "run_times": {"this_property": ["VASP, r²SCAN ground state with its core levels, 2 runs: 35 s (2 atoms, 5,808 k-points) and 61 s (8 atoms, 360 k-points) on 16 vCPUs (AMD EPYC).", "VASP, r²SCAN ΔSCF core-level binding energy from a ground state and a core-hole run, 2 runs: 2.1 min (48 atoms, 18 k-points) and 3.3 min (36 atoms, 48 k-points) on 16 vCPUs (AMD EPYC).", "Together these used 1.9 vCPU-hours.", "Its runs, timed or not, include those on its reference."]}}